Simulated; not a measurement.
{"formula": "TbVO4", "space_group": "I4_1/amd", "property": "the elastic constants, and the bulk, shear and Young's moduli", "method": {"name": "small strains, starting from the crystal as relaxed in optB88-vdW", "program": "VASP 6.6.1", "run_in": "optB88-vdW", "as_run": ["VASP strained the relaxed crystal, in optB88-vdW."], "in_general": "The cell is strained slightly along each independent direction, its atoms are relaxed, and the elastic constants are read from the stresses, in the ground state's own method and magnetic order. The moduli are Hill's means for a dense polycrystal at 0 K. They say how a perfect crystal gives at first, and nothing of when it yields or breaks. Our DFT code, VASP or ABINIT gives the forces and stresses, and our own scripts fit the constants to them. Outside our DFT code they also relax the atoms, and they correct VASP's stress for its cutoff.", "caveats": ["Our PAW files hold the 4f electrons of Tb in the core, as those of a trivalent ion, so its 4f moments and levels are left out unless a method treats that shell by name."]}, "notes": ["VASP strained the relaxed crystal, in optB88-vdW."], "caution": "Some of these results are doubtful; see the notes after them.", "values": {"bulk_modulus_in_GPa": 137, "shear_modulus_in_GPa": 50, "Young's_modulus_in_GPa": 134}, "structure": {"origin_choice": 2, "cell": {"a": 7.183, "c": 6.324}, "sites": [["Tb", "4a", 0, 0.75, 0.125], ["V", "4b", 0, 0.25, 0.375], ["O", "16h", 0, 0.066, 0.2013]], "relaxed_in": "optB88-vdW", "starting_structure": "a measured one from the Crystallography Open Database"}, "notes_on_the_results": {"notes": ["Elastic constants in GPa (atoms relaxed under strains of about 1%, x along a and y in the plane of a and b): C₁₁ = 252, C₁₂ = 48.0, C₁₃ = 84.8, C₃₃ = 308, C₄₄ = 45.7, C₆₆ = 15.9.", "A polycrystal, by Hill's mean: bulk modulus 137 GPa, shear modulus 50.2 GPa, Young's modulus 134 GPa, Poisson's ratio 0.34. The crystal is so anisotropic that the mean is only a rough guide, since Reuss's and Voigt's bounds put the shear modulus between 39.3 and 61.1 GPa."]}, "run_times": {"this_calculation": ["The learned potential PET-OMat, finite-difference Hessian to precondition DFT's relaxation, 4 runs (12 atoms): 13 to 14 s each on 4 vCPUs (AMD EPYC), summing to 53 s.", "VASP, optB88-vdW relaxation in a fixed cell for the elastic constants, 4 runs (12 atoms, 5×5×5 k-mesh, 3 steps): 3.6 to 5.2 min each on 16 vCPUs (AMD EPYC), summing to 17 min.", "Together these used 4.6 vCPU-hours."]}}